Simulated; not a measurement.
{"film": "amorphous InGaZnO₄ (cooled at 3 K/ps)", "defect": "an added water molecule", "series": "Water molecules in amorphous InGaZnO₄ (cooled at 3 K/ps), from site to site", "method": "Plane-wave PAW DFT in our DFT code, at the one k-point (¼, ¼, ¼) and at the film's own fixed lattice. r²SCAN found the structures, with the middle of a smooth cutoff at 330 eV in the searches and then at 540 eV. HSE06, DD-PBE0 and HISS are single points at those structures, at 510 eV. DD-PBE0 has 1/ε∞ = 0.275 of exact exchange, by the film's calculated ε∞, and HISS is a double range-separated hybrid. An even number of electrons was relaxed without spin, and then tested for a lower magnetic state in r²SCAN, but not in the hybrids. \"HSE06, relaxed\" is no single point, but has each structure converged again in HSE06. At each charge DFT relaxed starting structures about the site. Where a first round of those gave a form of the wanted sort, with an even number of electrons, a learned potential proposed more. The lowest form of that sort was taken, which needn't be the lowest in the cell. Where hops were searched, it then settled, step by step, into any lower minimum that it reaches with its charge kept, either over less than 0.2 eV or, if that minimum is no hop away, by a way no higher than its lowest hop. The film wasn't annealed about it. Only the neutral molecule was searched, whole or split into two hydroxyls. For those, each H in turn was also tried on every O within 6 Å of the chosen one, so they needn't be neighbours. The first starts lay within about 3.5 Å of the chosen O, and were followed wherever they relaxed to. No dispersion correction was added, which would lower a molecule's energy in the film. Its turning and rattling are treated as harmonic vibrations, which is crude in a wide void. A formation energy counts from the free molecule at rest. The edges are from a 2×2×2 mesh through Γ. Electrons that spread over more than a quarter of the atoms are the band's, and give no value. Atoms' charges and spins, lengths and harmonic wavenumbers are r²SCAN's, the last with all but the defect's own atoms held. A free energy adds the ideal gases, those atoms' modes and an O₂'s spin states, less the chosen O's three modes for each O of the film that those atoms include or replace, and no other change in the film's vibrations or edges. To see whether the glass itself had relaxed, each of r²SCAN's forms was undone and relaxed, which can miss a gain. A form one hop away wasn't, and may include one. It's the end of a hop that was recorded, and others may end lower. In, Ga and Zn count as bonded to O, F or N within 2.65, 2.35 and 2.5 Å, and to Cl within 0.35 more. Two anions are bonded within 2.1 Å, or 2.3 with Cl. A metal's count of O leaves out an added O₂. Its bond to O is broken or made if it passes that length by 0.15 Å on both sides. Coordinates are in Å from the middle of the defect's anions, or from the O that has most of a lone hole, as are a form's distances to the chosen site and to other forms. The film's change leaves out any atom that is added or taken out, with its bonds.", "film's_making": "The film is modelled by 8 cubic, periodic and stoichiometric cells of 168 atoms, with no surface and no hydrogen of their own. A learned potential cooled each from a melt, at 3 K/ps from 1,900 to 700 K, at no pressure. r²SCAN relaxed the cells to zero pressure, though a cube keeps a shear stress of about 1 GPa, and aged them: it put a vacancy (neutral, and +2) or a proton at each O, or a hydride beside each metal atom, relaxed, undid that and relaxed again, and kept any form that was over 0.04 eV lower with no O–O or metal–metal bond. A wider search can still find lower ones. A sputtered or ALD film isn't made so, and its structure may differ.", "known_errors": "At 30 sites of ten such defects in three compositions, r²SCAN's search was repeated with up to twice the starts and other random shakes. Of their 55 forms, 51 kept their energy within 0.05 eV. The other four differed by 0.3 to 0.5 eV (20 to 35% of r²SCAN's mean gap), two each way, so a search can miss a lower form. In cells four times as large, relaxed again in r²SCAN at the lower cutoff and with no new search, 55 formation energies moved by 0.13 eV, and 39 levels by 0.12 (root mean squares; both about 9% of that gap). Those of charged added O, of two holes and of two trapped electrons moved by up to 0.5. At the same structures, 16 r²SCAN levels differed in VASP by 0.04 eV, and 47 formation energies by 0.08 (root mean squares; 3 and 6% of that gap).", "lab_check": "No energy or level of this defect in an amorphous film was compared with a measurement, so those and their trends with composition are unchecked. In crystals, the enthalpies of making Zn(OH)₂, GaOOH and In(OH)₃ from their metals' oxides and water vapour were compared with measured ones, at 298 K and with r²SCAN's harmonic modes. HSE06's were 20% off (0.14 eV for each H₂O; a root mean square), within our bar of 0.2 eV, DD-PBE0's 19%, HISS's 18% and r²SCAN's 6%. HSE06's changes between metals were off by 97% of the measured changes (0.2 eV), which misses our bar of 50%, mostly as it binds GaOOH's water too weakly. The other hybrids' were about as far off, and r²SCAN's by 25%.", "cell": {"atoms": "In24 Ga24 Zn24 O96", "side_Å": 12.88, "film's_density_g/cm³": 5.88}, "site": "cell 5, site 153, an O that was chosen beside its cell's widest void", "cell's_gap_eV": {"r²SCAN": 1.35, "HSE06": 2.49, "DD-PBE0": 3.43, "HISS": 3.4, "HSE06, relaxed": 2.57}, "charges": [{"charge": "0", "starting_structures": "174", "it_is": "two hydroxyls", "its_anions": [{"atom": "O", "its_metals_(and_how_many_O_each_has)": "Zn at 1.94 Å (5 O), Zn at 2.10 Å (4 O), In at 2.24 Å (6 O)", "Bader_charge_e": -1.27}, {"atom": "O", "its_metals_(and_how_many_O_each_has)": "Zn at 2.13 Å (5 O), In at 2.23 Å (6 O), In at 2.26 Å (6 O)", "Bader_charge_e": -1.27}], "hydrogen": [{"nearest_O_Å": 0.972, "next_O_Å": 1.96, "between_those_O_Å": 2.9, "nearest_O's_metals": "Zn at 2.13 Å (5 O), In at 2.23 Å (6 O), In at 2.26 Å (6 O)", "other_H_Å": 6.0, "Bader_charge_e": 0.59}, {"nearest_O_Å": 0.979, "next_O_Å": 1.83, "between_those_O_Å": 2.78, "nearest_O's_metals": "Zn at 1.94 Å (5 O), Zn at 2.10 Å (4 O), In at 2.24 Å (6 O)", "other_H_Å": 6.0, "Bader_charge_e": 0.6}], "from_the_chosen_site_Å": 3.4, "film's_change": {"furthest_move": "O by 1.09 Å", "move_over_0.5_Å": "4 O, 2 Zn, 1 In and 1 Ga", "bonds_broken": "3 In–O, 1 Ga–O and 1 Zn–O", "bonds_made": "1 In–O, 1 Ga–O and 1 Zn–O"}, "atoms_within_3.5_Å_xyz": "O 0.54 -0.45 0.17; In -0.50 -0.04 -1.72; In -0.44 1.03 1.48; O -1.06 1.69 -0.49; Zn -0.05 -2.20 0.53; Zn 2.37 -0.19 0.68; O -1.59 -1.78 -0.83; O 1.59 1.78 0.83; O -1.55 -0.71 1.96; H -2.32 -1.28 -0.42; O 1.35 1.09 -2.20; In 0.71 2.92 -0.87; O 0.63 -1.35 -2.87; H 2.03 2.44 1.40", "its_own_atoms'_wavenumbers_cm⁻¹": [3580, 3438, 989, 970, 925, 774, 507, 397, 369, 348, 287, 277], "formation_energy_eV": {"r²SCAN": -1.04, "HSE06": -0.72, "DD-PBE0": -0.78, "HISS": -0.99, "HSE06, relaxed": -0.71}, "to_add_for_a_free_energy_eV": {"against": "0.01 bar of H₂O"}, "lowest_form_of_the_other_sort": {"it_is": "a whole molecule", "its_anions": [{"atom": "O", "its_metals_(and_how_many_O_each_has)": "Zn at 2.50 Å (5 O), In at 2.57 Å (6 O)", "Bader_charge_e": -1.28}], "hydrogen": [{"nearest_O_Å": 0.984, "next_O_Å": 1.77, "between_those_O_Å": 2.74, "nearest_O's_metals": "Zn at 2.50 Å (5 O), In at 2.57 Å (6 O)", "other_H_Å": 1.547, "Bader_charge_e": 0.61}, {"nearest_O_Å": 1.01, "next_O_Å": 1.61, "between_those_O_Å": 2.53, "nearest_O's_metals": "Zn at 2.50 Å (5 O), In at 2.57 Å (6 O)", "other_H_Å": 1.547, "Bader_charge_e": 0.63}], "from_the_chosen_site_Å": 2.11, "film's_change": {"furthest_move": "O by 1.05 Å", "move_over_0.5_Å": "1 O and 1 Ga", "bonds_broken": "1 In–O and 1 Ga–O", "bonds_made": "1 Ga–O"}, "atoms_within_3.5_Å_xyz": "O 0.00 0.00 0.00; H 0.10 0.57 0.80; H 0.50 0.53 -0.70; Zn 0.36 -2.47 -0.12; O 0.47 1.57 -1.93; In -1.60 1.04 -1.72; O 0.22 1.91 1.95; O -1.47 -2.32 -0.43; In -2.62 -0.97 0.74; O 2.18 -1.98 0.43; Ga 2.44 -0.61 1.64; O -2.10 2.16 -0.01; O -1.55 -0.67 2.59; O 1.07 -0.56 2.89; O -0.85 -0.85 -2.92; O 2.93 0.93 0.79; Ga -0.74 3.03 0.90; Ga -0.50 0.80 3.27; O -3.20 -0.29 -1.20", "its_own_atoms'_wavenumbers_cm⁻¹": [3352, 2871, 1660, 977, 853, 661, 287, 236, 204], "formation_energy_eV": {"r²SCAN": -0.47, "HSE06": -0.15, "DD-PBE0": -0.19, "HISS": -0.32, "HSE06, relaxed": -0.15}, "to_add_for_a_free_energy_eV": {"against": "0.01 bar of H₂O", "100 °C": 0.83}}}], "two_hydroxyls_over_the_whole_molecule_eV": {"r²SCAN": -0.56, "HSE06": -0.56, "DD-PBE0": -0.59, "HISS": -0.67, "HSE06, relaxed": -0.56}, "note_on_the_runs": "A run of rough relaxations has up to four, with the time of all and the steps of the longest.", "run_times": ["rough r²SCAN relaxations of a search, in our DFT code, 47 runs (168 to 171 atoms): 345 to 2,026 s each on 4 vCPUs (AMD EPYC, Intel Xeon).", "relaxations with a learned potential, and not DFT (171 atoms): 6 s on one shared H100.", "r²SCAN relaxation and single point, in our DFT code, 3 runs (168 to 171 atoms): 149 to 597 s each on 8 vCPUs (AMD EPYC, Intel Xeon).", "single points in HSE06, DD-PBE0, HISS, with the search for lower states, in our DFT code, 2 runs (171 atoms): 43 s each on one H100.", "HSE06 relaxation and single point, in our DFT code, 2 runs (171 atoms): 30 to 33 s each on one H100.", "r²SCAN force constants by finite differences, in our DFT code, 3 runs (168 to 171 atoms): 228 to 2,142 s each on 8 vCPUs (AMD EPYC, Intel Xeon).", "the molecule H₂O in each method, with its modes, in our DFT code (3 atoms): 227 s on 8 vCPUs (AMD EPYC).", "rough r²SCAN relaxations of a search, in our DFT code (168 atoms): 42 s on 8 vCPUs (Intel Xeon).", "single points in HSE06, DD-PBE0, HISS, with the search for lower states, in our DFT code (168 atoms): 40 s on one H200.", "HSE06 relaxation and single point, in our DFT code (168 atoms): 27 s on one H200.", "single points in r²SCAN, HSE06, DD-PBE0, HISS, with the search for lower states, in our DFT code (168 atoms): 118 s on one H200.", "single points in HSE06, with the search for lower states, in our DFT code (168 atoms): 39 s on one H200."]}